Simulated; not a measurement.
{"formula": "MgNi5Ga4", "space_group": "P4/mmm", "property": "electric field gradients and quadrupole couplings", "method": {"name": "r²SCAN", "program": "dft", "known_error": "In our tests on 74 crystals, 83 quadrupole couplings of various elements lay typically 10% from the measured ones, and within 25% four times in five, though small ones can be far off."}, "caution": "Some of these results are doubtful; see the notes after them.", "structure": {"cell": {"a": 2.905, "c": 14.598}, "sites": [["Mg", "1a", 0, 0, 0], ["Ni", "1d", 0.5, 0.5, 0.5], ["Ni", "2h", 0.5, 0.5, 0.1187], ["Ni", "2h", 0.5, 0.5, 0.3077], ["Ga", "2g", 0, 0, 0.2071], ["Ga", "2g", 0, 0, 0.403]], "relaxed_in": "r²SCAN", "starting_structure": "a calculated one from the Alexandria database"}, "values": {"sites": null}, "ground_state": {"method": "r²SCAN", "program": "dft", "energy_above_hull_meV_per_atom": 47, "magnetic_order": "none"}, "notes_on_the_results": {"notes": ["The gradients are for atoms at rest. Vzz is the tensor's principal value of largest size, in 10²¹ V/m², and η its asymmetry. C_Q is the size of eQVzz/h, for ⁶⁹Ga, which has spin 3/2 and Q = +171 mb (Stone, IAEA, INDC(NDS)-0833, 2021). A site's number counts its element's sites in the structure's order. None is given as a value, since a gradient at Ga didn't settle.", "At Ga1, Vzz = −0.37 along c and η = 0, so ⁶⁹Ga has C_Q = 1.51 MHz and its NQR line at 0.757 MHz. A coarser mesh of k-points changes it by 13%.", "The gradient at Ga2 didn't settle, since its Vzz of about +0.19 changes by 0.05 on a coarser mesh of k-points.", "By Löwdin's projections, Ga1's p orbital along the axis of Vzz holds 0.94 electrons, and the two across it 0.83 each on average. These counts move charge from anions to cations, so they compare only between sites with like neighbours, and to about 0.03 electron. In our tests an imbalance of under 0.2 electron followed the gradient poorly.", "Vzz at other sites: Mg −0.03, Ni1 −0.14, Ni2 −0.79, Ni3 −0.70. Vzz at Ni1 is unsure, since it changes much with the k-points.", "At another element's site that isn't called unsure, a coarser mesh of k-points may change the gradient by up to a quarter, or by 0.04 × 10²¹ V/m² where it is small."]}, "run_times": {"this_property": ["r²SCAN single point with electric field gradients (10 atoms, 3,136 k-points): 31 s on 16 vCPUs (AMD EPYC).", "r²SCAN single point with electric field gradients (10 atoms, 1,452 k-points): 50 s on 4 vCPUs (AMD EPYC).", "r²SCAN single point (10 atoms, 864 k-points): 38 s on 4 vCPUs (AMD EPYC).", "Together these used 14 vCPU-minutes."]}}